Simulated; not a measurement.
{"material": "amorphous SiO₂/largely crystalline HfO₂ with an oxide layer of 50% Li and 50% Ti", "family": "dipole layers between amorphous silica and largely crystalline hafnia", "design": {"dopant": "Li", "codopant": "Ti", "share": 50}, "added_cations_1e14_per_cm2": {"Li": 3.63, "Ti": 3.63}, "method": "Learned potentials made this structure. NEP89 quenched the two films, and PET-MAD relaxed them, and then, with every mass set to 25 u, melted the middle of the stack at 5000 K, held it at 3200 K for 4.5 ps, cooled it to 1400 K in 9 ps and then to 100 K, and relaxed it. r²SCAN at 500 eV (PAW, Γ point, dipole correction) then relaxed it for up to 12 steps, towards 0.12 eV/Å. Atoms tagged 0 stayed where the potentials put them, and those tagged 2 moved as one body. The undoped stacks' and crystalline oxides' values were calculated beforehand in the DFT code, with the same PAW files. A threshold shift is the vacuum step of a blank, which is the same stack with a layer of HfO₂, less this stack's.", "check_against_measurements": "This method missed its check: for six elements, differences between mean shifts were 0.32 V off, where 0.25 was allowed and predicting no change gives 0.44. That supports a large change's direction, and not its size. The other quantities are unchecked. No measured shift was compared for Li. Measured with Ti alone, in other stacks: about +0.25 V for 1 nm of its oxide (Maeng et al., Applied Physics Letters 96, 082905, 2010).", "limits": "There is no silicon channel, gate metal or fixed charge, and the layer was put at the interface by hand. The potentials have no explicit long-range electrostatics. PET-MAD's energies favour large dipoles more than r²SCAN's do, so it probably exaggerates differences between layers. The slab's free faces can set its gap. The melt's height is fixed by an assumed volume for each oxide, which the added thickness mostly repeats.", "note": "This is one small glass. Its step scatters from glass to glass by 0.6 to 1.2 V, depending on the layer, so only the mean of many is a prediction. A state's shares are as the DFT code divides it among the atoms, and another division would give other shares.", "zero_of_the_shifts": "The blank only adds HfO₂ to HfO₂, which should shift nothing, yet its vacuum step lies 0.26 ± 0.05 V from that of the stack with no layer, for an unknown cause. So the zero of these shifts is unsure by about that much, and those from the blank were mostly more negative than the measured ones.", "threshold_shift_of_all_cells_V": {"mean": -0.652, "standard_error": 0.075, "cells": 128, "mean_from_the_stack_with_no_layer": -0.387}, "r2SCAN": {"vacuum_step_hafnia_less_silica_eV": -0.788, "slab_gap_eV": 2.801, "highest_filled_state_shares": {"O": 0.95, "Si": 0.0, "Hf": 0.04, "Ti": 0.0, "Li": 0.01}, "lowest_empty_state_shares": {"O": 0.19, "Si": 0.02, "Hf": 0.0, "Ti": 0.79, "Li": 0.0}, "threshold_shift_V": -0.634, "largest_force_left_eV_per_angstrom": 0.79, "dopants": {"Li": {"effective_coordination_number": 3.38, "oxygen_bond_angstrom": 1.972, "share_of_its_oxygens_on_Si": 0.53, "share_of_its_oxygens_on_Hf": 0.67}, "Ti": {"effective_coordination_number": 4.13, "oxygen_bond_angstrom": 1.834, "share_of_its_oxygens_on_Si": 0.69, "share_of_its_oxygens_on_Hf": 0.31}}, "Si_O_Si_bridges": 40, "oxygens_on_one_Si": 17, "O_O_bonds": 0}, "structure_from_the_learned_potentials": {"cell_angstrom": [10.5, 10.5, 28.0], "elements": "O O Si O O O O O O Si Si O Si Si Si O O O Si O O O Si O O O Si Si O O Si O O O Si O Si O O Si O O O O O Si O Si O Si Si O O Si Si Si O O O O O Si O O O O Si Si O O O O Hf Hf O Hf O O Hf O Hf O O Hf Hf O Hf O Hf O O O O O O Hf O O O O O Hf O Hf O O Hf Hf O O Hf O O O O O O O O O Hf O O O O Hf O O Hf Hf Hf O O Hf O Hf Hf O O O O O Hf O O O Ti Li Ti Li O Li O O Li O Ti O O O O Ti", "tags": "100001000111110101000100000111101001000111011101100111001001000100101010111212121111222121222211111122111121212122212122121122121111222222221122111111111111111111", "positions_angstrom": [[5.408, 4.636, 10.109], [2.27, 1.735, 8.325], [4.449, 5.534, 6.128], [8.019, 7.15, 5.135], [8.524, 3.012, 6.36], [8.731, 5.106, 10.476], [5.318, 6.712, 5.387], [0.569, 9.319, 8.575], [6.514, 10.289, 7.625], [2.899, 0.745, 9.549], [0.594, 5.818, 12.739], [5.8, 8.538, 9.622], [8.155, 1.094, 14.774], [0.826, 0.329, 12.068], [6.81, 8.898, 8.443], [6.998, 2.064, 15.366], [5.598, 1.404, 5.762], [8.329, 9.037, 9.066], [6.651, 0.181, 6.027], [6.735, 7.722, 7.333], [9.37, 0.597, 7.779], [5.247, 9.583, 11.885], [8.494, 4.187, 7.472], [1.124, 5.967, 8.251], [9.398, 8.479, 6.826], [2.342, 7.92, 7.104], [1.857, 1.486, 6.737], [9.592, 3.762, 10.086], [4.359, 1.055, 10.255], [2.977, 5.225, 10.028], [8.51, 1.174, 11.633], [7.057, 4.287, 8.172], [5.592, 4.428, 14.887], [2.818, 5.676, 6.034], [5.484, 4.293, 8.517], [6.939, 7.327, 11.716], [4.62, 2.615, 6.26], [8.17, 0.663, 5.59], [8.886, 5.684, 7.056], [5.636, 8.149, 11.174], [9.777, 0.154, 11.492], [7.018, 4.384, 12.594], [1.88, 10.378, 6.506], [4.415, 7.024, 11.272], [0.938, 1.576, 13.061], [1.4, 5.429, 9.811], [4.791, 5.529, 7.723], [5.259, 5.9, 15.518], [7.067, 0.732, 10.962], [1.972, 9.331, 7.739], [1.638, 6.504, 6.784], [9.007, 2.54, 10.906], [1.208, 9.463, 12.898], [4.262, 5.397, 10.985], [9.27, 1.555, 6.456], [6.573, 7.714, 5.713], [0.972, 6.343, 11.146], [0.367, 1.914, 6.178], [4.869, 4.063, 5.528], [5.311, 1.838, 12.58], [4.868, 2.918, 7.862], [9.285, 6.987, 6.174], [3.149, 9.836, 8.731], [4.223, 4.64, 12.437], [9.59, 3.572, 8.5], [6.321, 9.27, 5.24], [5.478, 0.686, 11.422], [9.541, 9.507, 8.082], [1.829, 0.519, 10.763], [3.066, 2.214, 5.94], [0.679, 4.05, 10.281], [0.346, 6.641, 5.782], [4.91, 4.466, 18.735], [8.314, 4.443, 18.773], [10.117, 0.514, 19.218], [3.104, 0.793, 21.328], [4.92, 3.13, 17.184], [8.354, 9.885, 20.849], [4.941, 9.687, 18.687], [6.603, 7.48, 22.862], [9.975, 1.829, 17.543], [6.564, 0.572, 19.187], [10.047, 5.844, 19.138], [6.563, 1.866, 17.52], [10.104, 6.041, 21.339], [3.1, 4.667, 22.813], [8.357, 3.376, 22.435], [5.462, 8.695, 16.777], [4.855, 8.628, 22.433], [6.572, 8.592, 19.137], [1.355, 7.157, 21.047], [4.852, 1.912, 21.042], [4.854, 7.159, 21.044], [3.102, 9.917, 22.796], [9.494, 6.035, 12.911], [8.3, 9.586, 18.759], [1.341, 0.738, 17.274], [3.098, 8.579, 18.434], [7.671, 10.017, 14.858], [2.73, 2.295, 15.327], [10.102, 7.479, 22.862], [3.104, 6.04, 21.339], [8.09, 8.182, 17.113], [1.23, 4.491, 18.61], [10.161, 7.76, 15.357], [10.144, 3.263, 19.031], [6.603, 6.043, 21.336], [3.227, 1.854, 17.253], [10.108, 2.227, 22.856], [2.884, 3.313, 18.622], [8.354, 8.631, 22.434], [3.735, 6.328, 15.221], [8.359, 4.635, 20.856], [1.358, 1.911, 21.037], [1.349, 9.883, 20.849], [8.294, 0.495, 17.346], [6.606, 9.923, 22.805], [1.302, 6.084, 17.175], [4.859, 9.884, 20.85], [10.109, 4.669, 22.813], [1.409, 9.865, 18.739], [3.104, 2.223, 22.862], [6.619, 5.695, 19.257], [4.841, 0.63, 17.227], [4.849, 4.633, 20.856], [4.853, 3.376, 22.437], [9.694, 1.575, 15.321], [6.604, 4.67, 22.807], [0.962, 2.723, 14.698], [3.103, 6.992, 17.176], [9.854, 6.956, 17.247], [3.156, 5.828, 19.034], [8.352, 7.16, 21.045], [10.106, 0.792, 21.329], [6.604, 2.23, 22.858], [1.354, 8.627, 22.433], [6.604, 0.794, 21.33], [3.106, 7.477, 22.865], [10.103, 9.921, 22.804], [8.355, 1.911, 21.042], [1.062, 4.433, 13.455], [3.131, 0.539, 19.191], [1.357, 3.376, 22.435], [1.354, 4.632, 20.854], [1.578, 6.897, 13.473], [2.22, 8.442, 15.897], [5.574, 3.56, 13.262], [2.004, 8.004, 11.874], [1.1, 8.369, 14.563], [2.882, 5.407, 13.9], [6.568, 3.242, 19.049], [7.755, 4.015, 15.803], [10.264, 8.581, 18.44], [8.304, 3.022, 17.304], [6.6, 7.073, 18.07], [6.432, 6.911, 15.002], [7.968, 5.806, 11.948], [5.08, 5.916, 17.177], [8.253, 1.482, 13.18], [8.468, 5.549, 17.05], [0.699, 3.374, 16.705], [6.902, 8.568, 15.765]]}, "structure_after_r2SCAN": {"cell_angstrom": [10.5, 10.5, 28.0], "elements": "O O Si O O O O O O Si Si O Si Si Si O O O Si O O O Si O O O Si Si O O Si O O O Si O Si O O Si O O O O O Si O Si O Si Si O O Si Si Si O O O O O Si O O O O Si Si O O O O Hf Hf O Hf O O Hf O Hf O O Hf Hf O Hf O Hf O O O O O O Hf O O O O O Hf O Hf O O Hf Hf O O Hf O O O O O O O O O Hf O O O O Hf O O Hf Hf Hf O O Hf O Hf Hf O O O O O Hf O O O Ti Li Ti Li O Li O O Li O Ti O O O O Ti", "tags": "100001000111110101000100000111101001000111011101100111001001000100101010111212121111222121222211111122111121212122212122121122121111222222221122111111111111111111", "positions_angstrom": [[5.39, 4.665, 10.094], [2.27, 1.735, 8.325], [4.449, 5.534, 6.128], [8.019, 7.15, 5.135], [8.524, 3.012, 6.36], [8.732, 5.307, 10.308], [5.318, 6.712, 5.387], [0.569, 9.319, 8.575], [6.514, 10.289, 7.625], [2.951, 0.788, 9.488], [0.469, 6.147, 12.564], [5.744, 8.582, 9.574], [7.864, 1.521, 14.709], [0.733, 0.591, 11.812], [6.81, 8.898, 8.443], [6.611, 2.685, 14.767], [5.598, 1.404, 5.762], [8.328, 9.026, 9.058], [6.651, 0.181, 6.027], [6.735, 7.722, 7.333], [9.37, 0.597, 7.779], [5.213, 9.674, 11.825], [8.494, 4.187, 7.472], [1.124, 5.967, 8.251], [9.398, 8.479, 6.826], [2.342, 7.92, 7.104], [1.857, 1.486, 6.737], [9.555, 3.906, 10.066], [4.395, 1.105, 10.158], [2.954, 5.267, 10.082], [8.43, 1.321, 11.536], [7.057, 4.287, 8.172], [5.657, 5.053, 14.639], [2.818, 5.676, 6.034], [5.484, 4.293, 8.517], [6.912, 7.435, 11.623], [4.62, 2.615, 6.26], [8.17, 0.663, 5.59], [8.886, 5.684, 7.056], [5.577, 8.222, 11.139], [9.721, 0.376, 11.212], [7.131, 4.412, 12.5], [1.88, 10.378, 6.506], [4.394, 7.069, 11.253], [0.775, 1.808, 12.842], [1.398, 5.503, 9.811], [4.791, 5.529, 7.723], [4.989, 6.445, 15.076], [7.042, 0.808, 10.819], [1.972, 9.331, 7.739], [1.638, 6.504, 6.784], [8.886, 2.761, 10.93], [1.172, 9.722, 12.558], [4.261, 5.414, 11.026], [9.27, 1.555, 6.456], [6.573, 7.714, 5.713], [0.905, 6.574, 10.987], [0.367, 1.914, 6.178], [4.869, 4.063, 5.528], [5.337, 1.968, 12.445], [4.868, 2.918, 7.862], [9.285, 6.987, 6.174], [3.149, 9.836, 8.731], [4.256, 4.653, 12.442], [9.59, 3.572, 8.5], [6.321, 9.27, 5.24], [5.483, 0.772, 11.35], [9.541, 9.507, 8.082], [1.83, 0.747, 10.634], [3.066, 2.214, 5.94], [0.636, 4.164, 10.314], [0.346, 6.641, 5.782], [4.559, 5.292, 18.256], [7.966, 5.323, 18.249], [9.673, 1.42, 18.641], [2.761, 1.708, 20.791], [4.548, 3.905, 16.734], [8.011, 10.8, 20.312], [4.492, 10.502, 18.187], [6.26, 8.395, 22.326], [9.652, 2.738, 17.045], [6.347, 1.479, 18.619], [9.71, 6.748, 18.648], [6.193, 2.742, 17.021], [9.761, 6.956, 20.802], [2.757, 5.582, 22.276], [8.014, 4.291, 21.899], [4.781, 9.209, 16.473], [4.512, 9.543, 21.896], [6.195, 9.532, 18.652], [1.012, 8.072, 20.51], [4.51, 2.827, 20.506], [4.512, 8.074, 20.508], [2.759, 10.832, 22.259], [9.368, 6.267, 12.795], [7.884, 10.49, 18.188], [1.003, 1.527, 16.711], [2.656, 9.422, 18.036], [6.985, 10.572, 14.547], [2.625, 3.104, 14.863], [9.76, 8.394, 22.325], [2.761, 6.955, 20.802], [7.617, 8.94, 16.68], [0.912, 5.395, 18.09], [9.825, 8.682, 14.964], [9.789, 4.196, 18.489], [6.26, 6.958, 20.799], [2.88, 2.68, 16.838], [9.765, 3.142, 22.319], [2.561, 4.2, 18.167], [8.011, 9.546, 21.897], [3.413, 6.684, 14.816], [8.016, 5.55, 20.319], [1.015, 2.826, 20.5], [1.007, 10.798, 20.312], [7.881, 1.278, 16.485], [6.263, 10.838, 22.268], [0.969, 6.962, 16.705], [4.516, 10.799, 20.313], [9.766, 5.584, 22.277], [1.025, 10.69, 18.213], [2.761, 3.138, 22.326], [6.314, 6.573, 18.766], [4.514, 1.4, 16.723], [4.507, 5.548, 20.32], [4.51, 4.291, 21.901], [9.39, 2.315, 14.971], [6.262, 5.585, 22.27], [0.748, 3.125, 14.315], [2.944, 7.84, 16.686], [9.554, 7.82, 16.787], [2.876, 6.714, 18.51], [8.01, 8.075, 20.508], [9.763, 1.707, 20.792], [6.261, 3.144, 22.322], [1.011, 9.542, 21.897], [6.261, 1.709, 20.794], [2.764, 8.392, 22.328], [9.76, 10.836, 22.267], [8.012, 2.826, 20.506], [0.974, 4.733, 13.14], [2.775, 1.425, 18.655], [1.014, 4.29, 21.898], [1.011, 5.546, 20.317], [1.298, 7.267, 13.345], [2.066, 9.206, 15.458], [5.757, 3.59, 13.32], [2.003, 8.189, 11.705], [0.894, 8.848, 14.2], [2.911, 4.965, 13.924], [6.241, 4.115, 18.532], [7.623, 5.106, 15.291], [9.858, 9.497, 17.931], [7.935, 3.852, 16.752], [6.144, 7.957, 17.695], [5.982, 7.618, 14.498], [7.9, 5.909, 11.792], [4.876, 6.639, 16.728], [8.194, 1.502, 13.072], [8.233, 6.376, 16.52], [0.506, 4.093, 16.242], [6.329, 9.172, 15.412]]}, "run_times": ["melt and quench of 2 cells with the learned potential PET-MAD, 64 runs (162 atoms): 2,114 to 5,623 s each on 4 vCPUs (AMD EPYC, Intel Xeon).", "r²SCAN relaxation, 128 runs (162 atoms): 72 to 1,006 s each on 16 vCPUs (AMD EPYC, Intel Xeon).", "HSE06 single point, 4 runs (162 atoms): 407 to 1,090 s each on 16 vCPUs (AMD EPYC, Intel Xeon)."]}